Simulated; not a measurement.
{"formula": "LaYIn2", "space_group": "P4/mmm", "property": "optical response and colour of a metal", "method": {"name": "r²SCAN", "program": "dft", "known_error": "In our tests on 21 metals, its reflectance near 633 nm missed the measured one by 4 percentage points in the median, but by 19 to 28 in copper, TiN and AuAl₂, and in an earlier test by 38 in VN."}, "notes": ["The spectrum is that of independent particles, without local fields or spin–orbit coupling. The free electrons' damping isn't calculated, but taken as 0.1 eV. The transitions between bands are smeared by 0.1 eV, and their lifetimes, which would smooth peaks and dips, are left out.", "A reflectance is a flat surface's at normal incidence, and the colour is that of its mirror reflection in daylight. They and ε are means over polarisations. The film is free-standing and has that mean ε, and the sunlight is AM1.5G. The sphere is far smaller than the wavelength, and a value for a range is a mean over photon energy.", "r²SCAN misplaces the f levels of La, so the transitions from or to them are unreliable.", "The lowest plasmon is taken as the first energy at which ε₁ rises through zero with an ε₂ under 2, or under 5 if that zero is sharp. The strongest peak of energy loss can lie far higher. Over 8 eV ε₁ often grazes zero, so the plasmon can be many eV wide, and another zero could have counted. Its energy hasn't been tested against measurement."], "caution": "The crystal's structure or ground state is in some doubt; see the notes after the results.", "values": {"unscreened_plasma_energy_of_free_electrons_eV": 3.57, "polarisation_of_plasmon_and_onset": "none, as they are those of the mean ε", "lowest_plasmon_eV": 11.96, "interband_onset_eV": null, "reflectance_percent": {"450 nm": 61, "550 nm": 61, "633 nm": 61, "650 nm": 62}, "permittivity_at_633_nm": {"ε1": -5.5, "ε2": 24}, "interband_ε2": {"0.5 eV": 15, "0.75 eV": 28, "1 eV": 46, "1.25 eV": 43, "1.5 eV": 33, "2 eV": 23, "3 eV": 9.9, "5 eV": 5.6}, "plasmonic_quality_−ε1/ε2_at_633_nm": 0.23, "colour_CIELAB": {"L*": 83, "a*": -1, "b*": 0, "C*": 1}, "sunlight_absorbed_by_an_opaque_piece_percent": 39, "daylight_through_a_10_nm_film_percent": 20, "width_of_hyperbolic_range_eV": 0.0, "absorption_of_a_small_sphere_in_water_um2_per_um3": {"400 to 700 nm": 16, "700 to 1350 nm": 3.8}, "mean_interband_ε2_from_800_to_2500_nm": 35}, "structure": {"cell": {"a": 5.454, "c": 3.887}, "sites": [["La", "1a", 0, 0, 0], ["Y", "1c", 0.5, 0.5, 0], ["In", "2e", 0, 0.5, 0.5]], "relaxed_in": "r²SCAN", "starting_structure": "a calculated one from the Alexandria database"}, "ground_state": {"method": "r²SCAN", "program": "dft", "energy_above_hull_meV_per_atom": 62, "magnetic_order": "none"}, "notes_on_the_results": {"notes": ["The mean ε₁ first rises through zero at 0.50 eV, but with an ε₂ of 25 that is too damped to count as a plasmon. The lowest zero that is sharp, or has little loss, is the plasmon at 11.96 eV.", "Up to 8 eV, the mean ε₂ of the transitions between bands has local peaks of 49 at 1.1 eV and 8.1 at 5.7 eV. It is already over 1 at 0.3 eV, the lowest energy that is looked at, so no onset is given. A clear window, in which it stays under 1 just above the plasmon, is looked for only where the plasmon lies under 5 eV.", "The absorption of a small sphere of it in water has no strong, clear peak between 0.5 and 5 eV, but rises to 80 μm² per μm³ by 5 eV. The sphere's plasmon needs ε₁ near −3.5 and a small ε₂.", "From 1.23 eV to 1.45 eV, ε₁ is negative for one polarisation and positive for another, and that is the widest of several such stretches. But to count as hyperbolic it has to be larger in size than ε₂ in both, and no such range is 0.05 eV wide. Within that stretch it comes nearest at 1.26 eV, where ε is 2.1 + 41i across c and −2.6 + 46i along c.", "The remaining notes are on the crystal's structure and ground state.", "Started from a learned potential's guess instead, DFT relaxes the crystal into another form, with space group P4/mmm and 28.70 Å³ per atom, which is 10 meV per atom lower.", "Another structure of this formula, one built by analogy with a form of LaHoIn₂, in space group Fm-3m, lies 34 meV per atom below the crystal."]}, "run_times": {"this_property": ["r²SCAN single point with independent-particle optics (4 atoms, 504 k-points, 252-point k-mesh for the optics, 74 bands, k·p interpolation between the k-points): 61 s on 4 vCPUs (Intel Xeon)."]}}